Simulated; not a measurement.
{"formula": "SnRuSe", "space_group": "P2_1/c", "property": "band gap", "method": {"name": "HSE06, without phonons or spin–orbit coupling", "program": "dft", "known_error": "In our tests HSE06 closed several narrow gaps, of up to 0.3 eV, and an optical one of 0.75 eV. A zero can also be false where the real crystal has a lower symmetry."}, "notes": ["The calculation keeps the crystal's symmetry, so it could miss a gap that needs orbitals or charges to order, or atoms to pair."], "structure": {"cell": {"a": 6.462, "b": 6.33, "c": 6.465, "beta": 112.68}, "sites": [["Sn", "4e", 0.1309, 0.1391, 0.3768], ["Ru", "4e", 0.3006, 0.5077, 0.3126], ["Se", "4e", 0.3476, 0.6352, 0.6793]], "relaxed_in": "r²SCAN", "starting_structure": "a calculated one from the Alexandria database"}, "values": {"band_gap_eV": 0.0, "band_gap_with_spin_orbit_eV": null}, "ground_state": {"method": "r²SCAN", "program": "dft", "energy_above_hull_meV_per_atom": 88, "band_gap_eV": 0.0, "band_gap_with_spin_orbit_eV": 0.0, "magnetic_order": "none"}, "notes_on_the_results": {"notes": ["HSE06 with spin–orbit coupling wasn't run, since so plain a metal would have no gap with it either."]}, "run_times": {"this_property": ["HSE06 single point with band energies (12 atoms, 72 k-points, bands at 11 k-points): 53 s on 16 vCPUs (AMD EPYC).", "HSE06 single point (12 atoms, 72 k-points): 41 s on 16 vCPUs (AMD EPYC).", "Together these used 25 vCPU-minutes."]}}